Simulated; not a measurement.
{"series": "Capture at the levels of Nb_Si in β-Si₃N₄", "what_changes": "the charge", "about": "These values are gathered from the members' own records, and the series may have further members that aren't given here. A pair of members is compared in the methods that have both. The methods disagree on it if two put it in opposite orders, each by more than any stated margin, and it's otherwise too close to tell if one is within that margin. Signs are counted likewise. A percentage is null where the mean size is within the margin. Agreement between methods doesn't show that they're right.", "quantities": [{"quantity": "the level above the valence band, in eV"}, {"quantity": "the mean of the two charges' relaxation energies, in eV", "methods_and_checks": ["DFT, in supercells of 120 to 224 sites, with the screened hybrid HSE06, r²SCAN with 1/ε∞ of exact exchange (DD-r²SCAN), the middle-range hybrid HISS and plain r²SCAN. Each has its own band edges and its own curves, along the line between the two charges' minima. A small v is a vacancy. These missed their lab check: 20 in HSE06, mostly in GaN, were too large by 0.17 eV on average (53% of their mean), as an offset and not a factor, though changes within a host were good to 28%."], "members": [{"member": "(+1/0)", "HSE06": 0.71, "DD-r²SCAN": 0.75, "HISS": 0.77, "r²SCAN": 0.68}, {"member": "(0/-1)", "HSE06": 0.82, "DD-r²SCAN": 0.85, "HISS": 0.88, "r²SCAN": 0.79}, {"member": "(-1/-2)", "HSE06": 1.04, "DD-r²SCAN": 1.1, "HISS": 1.07, "r²SCAN": 1.04}, {"member": "(-2/-3)", "note": "-3 is never the stable charge. Its own record has further notes.", "HSE06": 1.45, "DD-r²SCAN": 1.55, "HISS": 1.58, "r²SCAN": 1.39}], "agreement": {"margin": 0.03, "all methods": {"on_each_member's_sign": {"agree": 4, "disagree": 0}, "on_each_pair's_order": {"agree": 6, "disagree": 0}}, "DD-r²SCAN against HSE06": {"on_each_member's_sign": {"agree": 4, "disagree": 0}, "on_each_pair's_order": {"agree": 6, "disagree": 0}, "mean_difference": 0.0575, "mean_absolute_difference_as_percent_of_the_mean_size": 5.7, "mean_absolute_difference_in_changes_between_members_as_percent_of_their_mean_size": 9.4}, "HISS against HSE06": {"on_each_member's_sign": {"agree": 4, "disagree": 0}, "on_each_pair's_order": {"agree": 6, "disagree": 0}, "mean_difference": 0.07, "mean_absolute_difference_as_percent_of_the_mean_size": 7.0, "mean_absolute_difference_in_changes_between_members_as_percent_of_their_mean_size": 12.3}, "r²SCAN against HSE06": {"on_each_member's_sign": {"agree": 4, "disagree": 0}, "on_each_pair's_order": {"agree": 6, "disagree": 0}, "mean_difference": -0.03, "mean_absolute_difference_in_changes_between_members_as_percent_of_their_mean_size": 7.4}}}, {"quantity": "the classical barrier to capturing an electron, in eV, where the level is in the gap and the curves give one under 2.5", "methods_and_checks": ["DFT, in supercells of 120 to 224 sites, with the screened hybrid HSE06, r²SCAN with 1/ε∞ of exact exchange (DD-r²SCAN), the middle-range hybrid HISS and plain r²SCAN. Each has its own band edges and its own curves, along the line between the two charges' minima. A small v is a vacancy. These missed their lab check: half of 16 in HSE06 were 0.12 to 2.3 eV where the measured activation energy is under 0.09, so a high one doesn't show that the real capture is slow."], "members": [{"member": "(+1/0)", "note": "HSE06's is over 2.5."}, {"member": "(0/-1)", "note": "HSE06's, DD-r²SCAN's, HISS's and r²SCAN's rest on an extended curve."}, {"member": "(-1/-2)", "HSE06": 0.02, "DD-r²SCAN": 0.01, "HISS": 0.01, "r²SCAN": 0.05}, {"member": "(-2/-3)", "note": "-3 is never the stable charge. Its own record has further notes."}]}, {"quantity": "the classical barrier to capturing a hole, in eV, where the level is in the gap and the curves give one under 2.5", "methods_and_checks": ["DFT, in supercells of 120 to 224 sites, with the screened hybrid HSE06, r²SCAN with 1/ε∞ of exact exchange (DD-r²SCAN), the middle-range hybrid HISS and plain r²SCAN. Each has its own band edges and its own curves, along the line between the two charges' minima. A small v is a vacancy. These missed their lab check: half of 16 in HSE06 were 0.12 to 2.3 eV where the measured activation energy is under 0.09, so a high one doesn't show that the real capture is slow."], "members": [{"member": "(+1/0)"}, {"member": "(0/-1)", "note": "HSE06's is over 2.5. r²SCAN's rests on an extended curve."}, {"member": "(-1/-2)", "note": "HSE06's is over 2.5. r²SCAN's rests on an extended curve."}, {"member": "(-2/-3)", "note": "-3 is never the stable charge. Its own record has further notes. HSE06's is over 2.5."}]}]}